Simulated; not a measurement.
{"formula": "LuFe2O4", "space_group": "R-3m", "property": "relaxed structure and ground state", "method": {"name": "PBE+D3", "program": "dft", "in_general": "The crystal is relaxed with density functional theory in a plane-wave PAW code, using PBE+D3, with spin. That is PBE, a GGA functional, with the D3(BJ) correction for dispersion forces. DFT starts from a learned potential's guess (PET-MAD or PET-OMat) where that lies near the starting structure, and from the starting structure too where the guess goes far. A few collinear magnetic orders are tried wherever a moment survives, and the relaxation keeps the starting symmetry unless such an order lowers it. All this is at 0 K, for perfectly ordered crystals, without zero-point energy, spin–orbit coupling or a Hubbard U.", "caveats": ["The ground state's runs didn't search the filling of the open d or f shell, so a state of lower energy, perhaps with a gap, may have been missed."]}, "caution": "Some of these results are doubtful; see the notes after them.", "values": {"volume_Å3_per_atom": 12.07, "density_g_per_cm3": 6.89, "formation_energy_eV_per_atom": -2.014, "band_gap_eV": 0.0, "magnetic_order": "antiferromagnetic", "net_spin_moment_μB_per_formula_unit": 0.0, "largest_atomic_spin_moment_μB": 3.34}, "structure": {"cell": {"a": 3.412, "c": 25.14}, "sites": [["Lu", "3a", 0, 0, 0], ["Fe", "6c", 0, 0, 0.2128], ["O", "6c", 0, 0, 0.1268], ["O", "6c", 0, 0, 0.2914]], "relaxed_in": "PBE+D3", "starting_structure": "a calculated one from the Materials Project", "before_relaxation": {"space_group": "R-3m", "cell": {"a": 3.471, "c": 25.368}, "sites": [["Lu", "3a", 0, 0, 0], ["Fe", "6c", 0, 0, 0.2143], ["O", "6c", 0, 0, 0.1284], ["O", "6c", 0, 0, 0.293]]}}, "notes_on_the_results": {"notes": ["Relaxed LuFe₂O₄: space group R-3m, 7 atoms in the primitive cell, 12.07 Å³ per atom, 6.89 g/cm³", "Neighbours: Lu has 6 O at 2.23 Å [LuO₆ octahedron, angles 80 to 100°]. Fe has 5 O (4 at 1.98 and 1 at 2.16 Å) [FeO₅ trigonal bipyramid]. O1 has 4 Fe (3 at 1.98 and 1 at 2.16 Å). O2 has 1 Fe at 1.98 Å and 3 Lu at 2.23 Å. The shortest Fe–Fe distance is 3.04 Å, Lu–Lu 3.41 Å and Lu–Fe 3.61 Å.", "Formation energy: −2.014 eV per atom, from hcp Lu (space group P6_3/mmc), ferromagnetic bcc Fe (space group Im-3m) and O₂ molecules.", "D3's coefficients for Fe aren't steady in this crystal. As its lengths go from 85% to 102%, their change moves D3's energy by 53 meV per atom, by the program s-dftd3. In our tests of HSE06+D3, crystals in which it moved by over 8 meV per atom typically came out 2% larger in volume than in r²SCAN+rVV10, and others 3% smaller. So this cell and its energy may be false.", "Magnetism: undecided, since the states that were compared may fill their orbitals differently. The results here are for the one that ends lowest, which is antiferromagnetic, with no net moment. Spins are opposed in 1/3 of the Fe–Fe pairs at 3.04 Å and in 2/3 at 3.41 Å. The spins form alternating (012) layers, 2.9 Å apart. The moments within atomic spheres, whose radii are about 0.4 of each atom's shortest bond and so grow with it, are Fe ±3.34, O1 ±0.13, O2 ±0.09 μB.", "This is the lowest state found from 11 collinear starts. On the structure relaxed from parallel spins, rougher runs with fewer k-points give the states these energies in meV per Fe, by the share of Fe–Fe pairs that are opposed: 1/3 at 3.06 Å, 2/3 at 4.61 Å and 2/3 at 6.32 Å, −133; 1/3 at 3.06 Å, 2/3 at 4.61 Å and 1/3 at 6.32 Å, −132; this order (1/3 at 3.06 Å, all at 4.61 Å and 1/3 at 6.32 Å), −130; 1/3 at 3.06 Å, all at 4.61 Å and 2/3 at 6.32 Å, −129; parallel, 0; all at 3.06 Å, all at 4.61 Å and all at 6.32 Å, +27. With each relaxed and with the full k-points, this state lies 160 meV per Fe below parallel spins. The order that is lowest in the list ends 6.1 meV per Fe above this one. The list leaves out further states, from −87 up.", "This order drops a symmetry axis through the Fe ions, whose partly filled d level can then take a filling of its orbitals that parallel spins may have missed. So its difference from parallel spins may not be a coupling of the spins and isn't counted as one, and the order is in doubt.", "This order strains the crystal by up to 0.9% and shifts atoms by up to 0.09 Å, which is averaged out in the structure above. Before that averaging, Fe has 5 O (1 at 1.96, 3 at 1.98 and 1 at 2.17 Å).", "Band gap (PBE+D3): none, as the valence and conduction bands overlap, by at least 0.14 eV. The density of states at the Fermi level, averaged over about 0.1 eV, is 0.21 per eV per atom."], "on_the_method": {"caveats": ["This order drops a symmetry axis through the Fe ions, whose partly filled d level can then take a filling of its orbitals that parallel spins may have missed. So its difference from parallel spins may not be a coupling of the spins and isn't counted as one, and the order is in doubt.", "D3's coefficients for Fe aren't steady in this crystal. As its lengths go from 85% to 102%, their change moves D3's energy by 53 meV per atom, by the program s-dftd3. In our tests of HSE06+D3, crystals in which it moved by over 8 meV per atom typically came out 2% larger in volume than in r²SCAN+rVV10, and others 3% smaller. So this cell and its energy may be false.", "D3's coefficients change steeply with this crystal's size, which may have given it a false cell, energy, modulus or magnetic order."]}}, "run_times": {"this_calculation": ["PBE+D3 single point, 15 runs: from 4 s (7 atoms, 121 k-points, spin-polarised) to 15 s (14 atoms, 196 k-points, spin-polarised, light settings) on 4 vCPUs, summing to 2.4 min.", "PBE+D3 single point, 4 runs (spin-polarised): from 9 s (28 atoms, 128 k-points, light settings) to 30 s (28 atoms, 392 k-points) on 16 vCPUs, summing to 72 s.", "PBE+D3 relaxation, 3 runs (spin-polarised): from 7 s (7 atoms, 578 k-points, 6 steps) to 12 s (28 atoms, 60 k-points, 6 steps) on 16 vCPUs (AMD EPYC), summing to 30 s.", "PBE+D3 single point with band energies, 2 runs (14 atoms, 784 k-points, spin-polarised): 13 s (bands at 35 k-points) and 39 s (bands at 362 k-points) on 16 vCPUs.", "s-dftd3, D3 dispersion energies at several volumes (7 atoms): 1 s on 4 vCPUs (Intel Xeon).", "Together these used 51 vCPU-minutes."]}}